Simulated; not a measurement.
{"material": "amorphous Ga₀.₉Hf₀.₁O₁.₅₅ on GaN", "family": "amorphous insulators on GaN and silicon carbide", "design": {"channel": "GaN", "host": "Ga", "guest": "Hf", "share": 0.1, "nitrogen": 0}, "what": "one cell of amorphous Ga₀.₉Hf₀.₁O₁.₅₅", "formula": "Ga42Hf5O73", "method": "Quenched from the melt with the learned potential PET-MAD, which also gave the vibrations, and relaxed with its cell in r²SCAN (our DFT code). The gap with vibrations is from one snapshot, so its difference from the gap at rest is noisy. A gap is at Γ. It passes over one filled level for every 20 anions, and up to as many empty ones that are spread over fewer than ten atoms. The optical permittivity is from r²SCAN in VASP.", "check_against_measurements": {"summary": "Barriers for holes were compared with 18 photoemission values from three groups, mostly of simple oxides on GaN. A change of insulator within one group's values was 0.63 eV off, against 1.03 eV for predicting no change, but among the metal oxides alone it was hardly better than predicting no change. Barriers for electrons failed the same check (1.6 eV off, no better than no change), and oxynitrides, the interface's own dipole and the other properties are unchecked.", "properties": {"barrier for holes": {"bar": "missed, with an error in a change of 0.63 eV, where 0.5 was allowed and predicting no change gives 1.03", "least_change_taken_as_resolved": "0.65 eV"}}, "failed": {"barrier for electrons": "an error in a change of 1.63 eV, against a bar of 0.50 and 1.60 for predicting no change"}}, "known_limit": "Against 12 measured cases on GaN and SiC, ten of this method's conduction edges were within about 0.8 eV, as often high as low. MgO's was about 3 eV too low, and that of an oxide of Al and Ti 1.5 eV too high. So a change in the barrier for electrons between insulators was no better than predicting none.", "caveats": ["By our own rule, a cell is partly crystallised if its cations' strongest Bragg peak is over half a perfect crystal's. Glassy ones have 0.15 to 0.4 of it, and some lie between.", "The hybrid's gaps of these glasses can miss those of real films by about 2 eV either way. Silica's is 9.9 eV against a measured 8.9 (Afanas'ev and Stesmans, 2000), and MgO's barriers on GaN are 2.3 eV for holes and 0.1 for electrons, against a measured 1.2 and 2.8 (Supardan and colleagues, 2019)."], "quench_ps": 14.7, "partly_crystallised": false, "density_g_cm3": 5.607, "optical_permittivity_zz": 3.497, "gap_ev": {"r2scan": 3.005, "hse06": 4.165, "dielectric_dependent_pbe0": 5.268, "dielectric_dependent_pbe0_with_vibrations": 4.856}, "cations": {"Ga": {"anions_around": 4.5, "median_bond_angstrom": 1.884}, "Hf": {"anions_around": 6.6, "median_bond_angstrom": 2.121}}, "largest_force_left_ev_angstrom": 0.031, "structure_from_learned_potential": {"lattice_angstrom": [[11.413, 0.0, 0.0], [0.0, 11.413, 0.0], [0.0, 0.0, 11.413]], "sites_fractional": [["O", 0.4492, 0.2496, 0.0755], ["O", 0.317, 0.0185, 0.5526], ["O", 0.7281, 0.8494, 0.6437], ["O", 0.4135, 0.3496, 0.8805], ["O", 0.4217, 0.8572, 0.7499], ["Ga", 0.7114, 0.2944, 0.7854], ["Ga", 0.5711, 0.8601, 0.6868], ["O", 0.9513, 0.3816, 0.311], ["O", 0.4721, 0.7116, 0.318], ["O", 0.7226, 0.7348, 0.4281], ["O", 0.744, 0.5778, 0.254], ["O", 0.5142, 0.77, 0.5592], ["Ga", 0.3882, 0.0064, 0.4089], ["O", 0.8457, 0.3417, 0.8556], ["Ga", 0.1278, 0.0682, 0.0859], ["O", 0.1852, 0.7845, 0.177], ["Ga", 0.5469, 0.3602, 0.9901], ["O", 0.7335, 0.3787, 0.376], ["O", 0.3526, 0.5701, 0.4933], ["Ga", 0.7158, 0.4846, 0.1253], ["Ga", 0.4205, 0.1149, 0.1747], ["Hf", 0.8025, 0.7546, 0.2645], ["Ga", 0.6417, 0.0464, 0.3271], ["Ga", 0.9832, 0.2558, 0.9171], ["Ga", 0.948, 0.8712, 0.5145], ["O", 0.2769, 0.8122, 0.9192], ["O", 0.6932, 0.3289, 0.0968], ["O", 0.3657, 0.6277, 0.1343], ["Ga", 0.4534, 0.5571, 0.3647], ["O", 0.9282, 0.985, 0.6291], ["Hf", 0.3075, 0.2235, 0.962], ["O", 0.7791, 0.1403, 0.7172], ["O", 0.4114, 0.4234, 0.2875], ["Ga", 0.5153, 0.6649, 0.0632], ["O", 0.8854, 0.8889, 0.3651], ["Ga", 0.3597, 0.2942, 0.3866], ["Hf", 0.3431, 0.0172, 0.7423], ["O", 0.0851, 0.6292, 0.0497], ["O", 0.5706, 0.5281, 0.4722], ["O", 0.7375, 0.9798, 0.042], ["Ga", 0.5744, 0.8037, 0.4087], ["Ga", 0.5547, 0.2035, 0.5656], ["Ga", 0.5621, 0.0821, 0.8405], ["Ga", 0.6162, 0.896, 0.1142], ["O", 0.0822, 0.9388, 0.991], ["Ga", 0.0905, 0.655, 0.2142], ["O", 0.0318, 0.4159, 0.9333], ["O", 0.9207, 0.1417, 0.4324], ["O", 0.6649, 0.1567, 0.4514], ["O", 0.2723, 0.1824, 0.7832], ["Ga", 0.6379, 0.5872, 0.8253], ["O", 0.4266, 0.2889, 0.5281], ["Ga", 0.9755, 0.0233, 0.3358], ["Ga", 0.0391, 0.6798, 0.7142], ["Ga", 0.0539, 0.9214, 0.8251], ["O", 0.4183, 0.1514, 0.3316], ["O", 0.9671, 0.534, 0.7336], ["O", 0.825, 0.5409, 0.5117], ["O", 0.2828, 0.098, 0.0979], ["O", 0.4129, 0.0698, 0.9005], ["Ga", 0.2183, 0.5414, 0.5733], ["Ga", 0.768, 0.6962, 0.5813], ["O", 0.0055, 0.032, 0.1817], ["Ga", 0.7914, 0.9725, 0.7418], ["O", 0.4176, 0.588, 0.7262], ["O", 0.7695, 0.1331, 0.2506], ["O", 0.8896, 0.1502, 0.0094], ["O", 0.637, 0.2035, 0.9106], ["O", 0.2642, 0.5683, 0.8821], ["O", 0.5426, 0.9628, 0.4334], ["Ga", 0.4933, 0.6124, 0.589], ["O", 0.1244, 0.1924, 0.9804], ["O", 0.6552, 0.6062, 0.6651], ["O", 0.25, 0.3909, 0.0569], ["Ga", 0.1034, 0.4017, 0.3507], ["Ga", 0.8922, 0.4939, 0.8842], ["O", 0.0822, 0.9462, 0.4463], ["O", 0.2081, 0.2871, 0.3456], ["Ga", 0.6906, 0.432, 0.5238], ["O", 0.571, 0.059, 0.1662], ["O", 0.3486, 0.9365, 0.2747], ["O", 0.6415, 0.9465, 0.8164], ["O", 0.6722, 0.8852, 0.2699], ["O", 0.5067, 0.093, 0.6821], ["Ga", 0.3678, 0.7128, 0.8359], ["Ga", 0.1566, 0.0251, 0.5611], ["O", 0.5237, 0.6784, 0.8995], ["Ga", 0.95, 0.4652, 0.5901], ["Ga", 0.1708, 0.2624, 0.6923], ["Ga", 0.9042, 0.9632, 0.0308], ["Ga", 0.8559, 0.5044, 0.345], ["O", 0.9318, 0.7352, 0.5961], ["O", 0.6333, 0.4306, 0.8614], ["O", 0.1759, 0.5259, 0.2655], ["Ga", 0.1562, 0.5008, 0.9799], ["Ga", 0.8159, 0.6988, 0.0062], ["O", 0.8448, 0.5387, 0.0416], ["O", 0.6409, 0.3273, 0.6389], ["Ga", 0.3443, 0.4606, 0.792], ["O", 0.9001, 0.9553, 0.8612], ["O", 0.0861, 0.4743, 0.502], ["O", 0.7925, 0.6438, 0.8562], ["O", 0.0427, 0.7623, 0.8494], ["O", 0.9531, 0.6517, 0.2994], ["Ga", 0.801, 0.2359, 0.3757], ["Hf", 0.7302, 0.1595, 0.078], ["O", 0.0245, 0.226, 0.7599], ["O", 0.1127, 0.1789, 0.5663], ["O", 0.4732, 0.8242, 0.0942], ["Ga", 0.1503, 0.7762, 0.0056], ["O", 0.179, 0.675, 0.6451], ["O", 0.1651, 0.9694, 0.7193], ["Ga", 0.353, 0.7895, 0.2071], ["Ga", 0.3091, 0.4805, 0.1753], ["Hf", 0.9275, 0.1699, 0.6187], ["O", 0.2344, 0.4109, 0.6814], ["O", 0.5623, 0.508, 0.0771], ["O", 0.8965, 0.806, 0.0992], ["O", 0.6809, 0.7321, 0.0963], ["O", 0.873, 0.328, 0.5761]]}, "structure_after_r2scan": {"lattice_angstrom": [[11.61, -0.267, 0.283], [-0.267, 11.176, 0.152], [0.283, 0.152, 11.402]], "sites_fractional": [["O", 0.4497, 0.2449, 0.0718], ["O", 0.3186, 0.9999, 0.5591], ["O", 0.7293, 0.866, 0.6251], ["O", 0.4168, 0.3546, 0.88], ["O", 0.4285, 0.8476, 0.7402], ["Ga", 0.7193, 0.288, 0.7821], ["Ga", 0.57, 0.8896, 0.6624], ["O", 0.9522, 0.3786, 0.3242], ["O", 0.4814, 0.7121, 0.3083], ["O", 0.7225, 0.727, 0.4248], ["O", 0.7623, 0.579, 0.2428], ["O", 0.5237, 0.772, 0.5524], ["Ga", 0.3909, 0.9988, 0.4132], ["O", 0.8488, 0.3246, 0.8628], ["Ga", 0.1302, 0.0625, 0.0848], ["O", 0.1912, 0.7943, 0.1619], ["Ga", 0.551, 0.3614, 0.9876], ["O", 0.7357, 0.3821, 0.3851], ["O", 0.35, 0.574, 0.4919], ["Ga", 0.7123, 0.4958, 0.1182], ["Ga", 0.4184, 0.1051, 0.1781], ["Hf", 0.8149, 0.7596, 0.2668], ["Ga", 0.6465, 0.0536, 0.3254], ["Ga", 0.9932, 0.2487, 0.92], ["Ga", 0.9474, 0.8765, 0.521], ["O", 0.2715, 0.829, 0.8921], ["O", 0.6956, 0.3358, 0.0914], ["O", 0.3643, 0.6295, 0.1353], ["Ga", 0.453, 0.5574, 0.3635], ["O", 0.9396, 0.9802, 0.6457], ["Hf", 0.3148, 0.2159, 0.9592], ["O", 0.7845, 0.1333, 0.7185], ["O", 0.4084, 0.4227, 0.2888], ["Ga", 0.5142, 0.666, 0.06], ["O", 0.8886, 0.8914, 0.3729], ["Ga", 0.3575, 0.29, 0.3945], ["Hf", 0.3284, 0.9856, 0.762], ["O", 0.0869, 0.6311, 0.0514], ["O", 0.5622, 0.5205, 0.4704], ["O", 0.7342, 0.9852, 0.0406], ["Ga", 0.5815, 0.8025, 0.3986], ["Ga", 0.5555, 0.1964, 0.566], ["Ga", 0.5597, 0.0696, 0.8425], ["Ga", 0.6171, 0.8944, 0.1179], ["O", 0.0763, 0.9424, 0.9834], ["Ga", 0.0967, 0.6597, 0.213], ["O", 0.0313, 0.412, 0.9449], ["O", 0.9222, 0.1433, 0.4386], ["O", 0.6693, 0.1559, 0.453], ["O", 0.2808, 0.1695, 0.7818], ["Ga", 0.6378, 0.5954, 0.8218], ["O", 0.4268, 0.275, 0.5322], ["Ga", 0.9832, 0.0305, 0.3407], ["Ga", 0.0315, 0.683, 0.7163], ["Ga", 0.0332, 0.9239, 0.8179], ["O", 0.4087, 0.1494, 0.333], ["O", 0.952, 0.5354, 0.7409], ["O", 0.8272, 0.5435, 0.5129], ["O", 0.2824, 0.091, 0.1018], ["O", 0.4104, 0.0601, 0.9019], ["Ga", 0.2179, 0.5432, 0.5806], ["Ga", 0.7629, 0.7037, 0.5814], ["O", 0.0075, 0.0335, 0.1856], ["Ga", 0.7855, 0.964, 0.749], ["O", 0.4082, 0.5908, 0.7185], ["O", 0.7753, 0.1462, 0.2484], ["O", 0.8951, 0.1464, 0.0162], ["O", 0.635, 0.1965, 0.909], ["O", 0.2625, 0.5723, 0.8849], ["O", 0.5423, 0.9624, 0.4282], ["Ga", 0.4929, 0.6133, 0.5846], ["O", 0.1337, 0.1925, 0.9791], ["O", 0.6515, 0.596, 0.6572], ["O", 0.2491, 0.39, 0.0626], ["Ga", 0.1024, 0.4016, 0.3633], ["Ga", 0.8975, 0.4774, 0.8904], ["O", 0.0841, 0.952, 0.4468], ["O", 0.2081, 0.2917, 0.356], ["Ga", 0.6837, 0.4408, 0.53], ["O", 0.5741, 0.0657, 0.1719], ["O", 0.3572, 0.9344, 0.2742], ["O", 0.6355, 0.9343, 0.8168], ["O", 0.6813, 0.8882, 0.2683], ["O", 0.5178, 0.0657, 0.6764], ["Ga", 0.3696, 0.7115, 0.8332], ["Ga", 0.1642, 0.0217, 0.5617], ["O", 0.5097, 0.6644, 0.8978], ["Ga", 0.9443, 0.4715, 0.5935], ["Ga", 0.1819, 0.2505, 0.6959], ["Ga", 0.8995, 0.9723, 0.0336], ["Ga", 0.8579, 0.5054, 0.3464], ["O", 0.9265, 0.7352, 0.602], ["O", 0.6474, 0.4338, 0.8601], ["O", 0.1731, 0.5282, 0.2671], ["Ga", 0.1564, 0.4984, 0.9913], ["Ga", 0.8024, 0.7221, 0.986], ["O", 0.8321, 0.5573, 0.0124], ["O", 0.6402, 0.3201, 0.6428], ["Ga", 0.3406, 0.461, 0.7966], ["O", 0.8862, 0.9464, 0.8692], ["O", 0.0861, 0.4756, 0.5115], ["O", 0.7638, 0.6994, 0.8374], ["O", 0.0339, 0.7607, 0.8536], ["O", 0.96, 0.6583, 0.3018], ["Ga", 0.8094, 0.2417, 0.3796], ["Hf", 0.7296, 0.1653, 0.0771], ["O", 0.0322, 0.2173, 0.7645], ["O", 0.1219, 0.1765, 0.568], ["O", 0.4737, 0.8327, 0.0837], ["Ga", 0.145, 0.7844, 0.9913], ["O", 0.1712, 0.6772, 0.6463], ["O", 0.1572, 0.9631, 0.7199], ["Ga", 0.3532, 0.7922, 0.197], ["Ga", 0.3065, 0.4759, 0.1813], ["Hf", 0.9368, 0.1694, 0.623], ["O", 0.2335, 0.4091, 0.6899], ["O", 0.5607, 0.5071, 0.0784], ["O", 0.8855, 0.812, 0.0961], ["O", 0.6704, 0.7317, 0.0899], ["O", 0.8751, 0.3257, 0.5917]]}, "run_times": ["r²SCAN and HSE06 on the channel's crystal in our DFT code (4 atoms): 11 s on 16 vCPUs (Intel Xeon).", "melt, quench and vibrations of the glass with PET-MAD, 6 runs (120 atoms): 2,593 to 2,874 s each on 4 vCPUs (AMD EPYC).", "r²SCAN relaxation of the glass in our DFT code, 6 runs (120 atoms): 208 to 909 s each on 16 vCPUs (AMD EPYC, Intel Xeon).", "levels of the glass in our DFT code, once with HSE06 and twice with dielectric-dependent PBE0, 6 runs (120 atoms): 415 to 1,217 s each on 16 vCPUs (AMD EPYC, Intel Xeon).", "melt and quench of the insulator on the channel with PET-MAD, 10 runs (302 atoms): 1,265 to 1,930 s each on 16 vCPUs (AMD EPYC).", "r²SCAN relaxation of the stack in our DFT code, 10 runs (392 atoms): 365 to 1,472 s each on 16 vCPUs (AMD EPYC, Intel Xeon)."]}